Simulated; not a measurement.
{"formula": "K3Ce3TiS8", "space_group": "R-3m", "property": "Bader charges", "method": {"name": "r²SCAN+rVV10, with Bader's analysis of the density", "program": "our DFT code", "known_error": "In our tests on over 100 crystals, our DFT code's and VASP's mean charges of an element differed by 0.01 e in the median, and by about 0.3 e at most, in perchlorates, where our DFT code's match a calculation with all the electrons."}, "notes": ["Sites are numbered by element in the order of the structure's list, and are given only where an element's atoms differ by 0.05 e or more.", "A Bader charge is not an oxidation state: in a salt it's usually smaller, and in an alloy it also counts how the atoms share the space.", "Our own script averages the atoms' charges, and gives any maximum of the density on a bond between two like atoms of a non-metal or metalloid to those atoms.", "Electrons between the atoms, as in an electride, count as an atom's unless the density has a maximum there.", "The remaining notes are on the crystal's structure and ground state.", "r²SCAN leaves the 4f electron of trivalent Ce at the Fermi level, which can make an insulator a metal. A partly filled 4f shell has several states in r²SCAN, and a calculation can end in one that is up to 0.1 eV per atom above the lowest.", "r²SCAN+rVV10 can give a metal moments that are too large, or that the real one lacks, and can choose the wrong order."], "caution": "The crystal's structure or ground state is in some doubt; see the notes after the results.", "values": {"mean_charges_e": {"K": 0.81, "Ce": 1.88, "Ti": 1.91, "S": -1.25}, "charges_of_unlike_sites_e": {"S1": -1.31, "S2": -1.23}, "mean_basin_volumes_Å3": {"K": 21.4, "Ce": 20.5, "Ti": 9.5, "S": 33.4}}, "structure": {"cell": {"a": 8.107, "c": 22.105}, "sites": [["K", "9d", 0.5, 0, 0.5], ["Ce", "9e", 0.5, 0, 0], ["Ti", "3a", 0, 0, 0], ["S", "6c", 0, 0, 0.2621], ["S", "18h", 0.1482, 0.8518, 0.0635]], "relaxed_in": "r²SCAN+rVV10", "starting_structure": "a calculated one from the Alexandria database"}, "ground_state": {"method": "r²SCAN+rVV10", "program": "our DFT code", "energy_above_hull_meV_per_atom": 63, "magnetic_order": "ferromagnetic", "kind_of_order_is_decided_in_this_method": false}, "notes_on_the_results": {"notes": ["The basins leave out 4% of the cell, where the density is under 0.001 electrons per bohr³.", "The remaining notes are on the crystal's structure and ground state.", "The magnetic order is undecided, since the runs disagree on how the lowest states rank."]}, "run_times": {"this_property": ["Our DFT code, r²SCAN+rVV10 single point with Bader charges (15 atoms, 6×6×6 k-mesh, spin-polarised): 11 min on 16 vCPUs (Intel Xeon)."]}}